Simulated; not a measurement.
{"formula": "YAlSi", "space_group": "P-6m2", "property": "Bader charges", "method": {"name": "r²SCAN, with Bader's analysis of the density", "program": "our DFT code", "known_error": "In our tests on over 100 crystals, our DFT code's and VASP's mean charges of an element differed by 0.01 e in the median, and by about 0.3 e at most, in perchlorates, where our DFT code's match a calculation with all the electrons."}, "notes": ["A Bader charge is not an oxidation state: in a salt it's usually smaller, and in an alloy it also counts how the atoms share the space.", "Our own script averages the atoms' charges, and gives any maximum of the density on a bond between two like atoms of a non-metal or metalloid to those atoms.", "Electrons between the atoms, as in an electride, count as an atom's unless the density has a maximum there."], "structure": {"cell": {"a": 4.166, "c": 4.009}, "sites": [["Y", "1a", 0, 0, 0], ["Al", "1d", "1/3", "2/3", 0.5], ["Si", "1f", "2/3", "1/3", 0.5]], "relaxed_in": "r²SCAN", "starting_structure": "a calculated one from the Alexandria database"}, "values": {"mean_charges_e": {"Y": 1.55, "Al": 1.11, "Si": -2.66}, "mean_basin_volumes_Å3": {"Y": 16.4, "Al": 12.3, "Si": 31.6}}, "ground_state": {"method": "r²SCAN", "program": "our DFT code", "energy_above_hull_meV_per_atom": 7, "magnetic_order": "none"}, "notes_on_the_results": {"notes": ["The remaining notes are on the crystal's structure and ground state.", "The crystal lies 7 meV per atom above another structure of this formula, a measured one (COD 1533018) in space group Cmcm."]}, "run_times": {"this_property": ["Our DFT code, r²SCAN single point with Bader charges (3 atoms, 4,352 k-points): 19 s on 4 vCPUs (Intel Xeon)."]}}